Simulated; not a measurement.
{"formula": "NbVFe", "space_group": "Imma", "property": "magnetic ground state among collinear orders", "method": {"name": "r²SCAN", "program": "dft", "known_error": "On metals of V to Ni other than oxides and halides in our tests, it told rightly whether a magnet has a net moment or is an antiferromagnet in 82 of 96, made strong magnets' net moments 14% too large on average, and gave moments to 13 of 22 that have no magnetic order. Its competing phases and elements may have used any of our builds. Put on one zero, their energies agreed within 0.13 meV per atom in nine of ten, but about one magnetic run in fifty ended in another state."}, "notes": ["The moments are spins alone, and a site's is that within a sphere whose radius is about 0.4 of its atom's shortest bond.", "The polarisation is averaged over about 0.1 eV.", "Moments that are too large can reverse the polarisation's sign, as they do in iron.", "r²SCAN puts the magnetic metals Cr, Fe and Co too low in energy beside many of their compounds, so one that has been made can seem unstable, most of all where that element is among its competing phases.", "In our tests r²SCAN made most magnetic metals' net moments too large, a few by over half. A weak moment can be several times too large, and even a large one may not be real."], "caution": "Some of these results are doubtful; see the notes after them.", "structure": {"cell": {"a": 4.965, "b": 4.939, "c": 6.965}, "sites": [["Nb", "4e", 0, 0.25, 0.6257], ["V", "4c", 0.25, 0.25, 0.25], ["Fe", "4a", 0, 0, 0]], "relaxed_in": "r²SCAN", "starting_structure": "a calculated one from the Alexandria database"}, "values": {"magnetic_order": "ferrimagnetic", "kind_of_order_is_decided_in_this_method": false, "net_moment_μB_per_formula_unit": 1.52, "magnetisation_T": 0.42, "site_moments_μB": {"Nb": 0.11, "V": -0.5, "Fe": 2.12}, "spin_polarisation_at_fermi_level_percent": 31, "list_of_orders": [{"order": "parallel spins on Fe with V opposed", "energy_meV_per_magnetic_atom": 0}, {"order": "spins opposed in none of the Fe–Fe pairs at 2.47 Å, half at 4.28 Å and all at 6.97 Å", "energy_meV_per_magnetic_atom": 6.0}, {"order": "spins opposed in none of the Fe–Fe pairs at 2.47 Å, half at 4.28 Å and none at 6.97 Å", "energy_meV_per_magnetic_atom": 10.8}, {"order": "spins opposed in none of the Fe–Fe pairs at 2.47 Å, all at 4.28 Å and none at 6.97 Å", "energy_meV_per_magnetic_atom": 49}, {"order": "spins opposed in all of the Fe–Fe pairs at 2.47 Å, none at 4.28 Å and none at 6.97 Å", "energy_meV_per_magnetic_atom": 185}]}, "ground_state": {"method": "r²SCAN", "program": "dft", "energy_above_hull_meV_per_atom": 18}, "notes_on_the_results": {"notes": ["By their coarse meshes of k-points, the list's energies can be several meV off.", "Another structure of this formula, one built by analogy with a form of NbVNi, in space group Amm2, lies 12 meV per atom below the crystal.", "The magnetic order is undecided, since the lowest states are too close to rank with confidence. One of them has opposed spins and no net moment, and the values are for another.", "This is the lowest state found from 17 collinear starts. The list's distances and energies, per Fe, are from rougher runs with fewer k-points, on the structure relaxed from parallel spins. With the two compared states relaxed and with the full k-points, the best other state whose large spins aren't parallel lies 2.8 meV per Fe higher. The list leaves out further states, from +98 up."]}}